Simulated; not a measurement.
{"formula": "Sr(N3)2", "space_group": "Fddd", "property": "surface energy and band edges", "of": {"face": "(0 1 1)", "termination": "N, with N at 0.54 Å, N at 1.09 Å and Sr at 1.57 Å beneath it as cut"}, "method": {"name": "r²SCAN on a slab, with HSE06 for the band edges that are marked so", "program": "dft", "known_error": "In our tests on ten faces, ionisation energies were on average 0.4 eV off in HSE06 and 0.8 in r²SCAN, and up to 1.1 and 1.7 too low (MgO), and seven faces' affinities 0.3 and 0.4 eV off on average, and up to 0.9 and 1.2; the surface energy is untested."}, "notes": ["The band edges are the crystal's own, and leave out the face's states in the gap.", "The cut breaks 7.9 Sr–N (2.68 Å) bonds per nm², for the two new faces together.", "The slab is bare and stoichiometric. A learned potential (PET-OMat) chose its cut and starting positions, from which r²SCAN relaxed it, with its middle held. A reconstruction may have been missed.", "The remaining notes are on the crystal's structure and ground state.", "r²SCAN makes azides too stable beside N₂. So an azide can seem stable though the real one would release energy by giving off N₂.", "The gap in r²SCAN is typically 20 to 30% too narrow, by our tests."], "structure": {"origin_choice": 2, "cell": {"a": 6.108, "b": 11.575, "c": 11.811}, "sites": [["Sr", "8a", 0.125, 0.125, 0.125], ["N", "16g", 0.125, 0.125, 0.5002], ["N", "32h", 0.0201, 0.3089, 0.9985]], "relaxed_in": "r²SCAN", "starting_structure": "a measured one from the Crystallography Open Database", "slab": {"atoms": 70, "thickness_A": 20.7, "surface_cell": {"a": 6.11, "b": 8.27, "gamma": 90.0}}}, "values": {"surface_energy_J_per_m2": 0.24, "ionisation_energy_eV": 6.67, "electron_affinity_eV": 2.56, "ionisation_energy_hse06_eV": 7.19, "electron_affinity_hse06_eV": 2.23, "gap_at_face_eV": 3.94, "filled_surface_states_above_valence_top_eV": 0.17, "tensile_surface_stress_averaged_over_directions_N_per_m": 0.4, "outer_atoms_move_out_from_slab_middle_A": {"N": -0.11}}, "ground_state": {"method": "r²SCAN", "program": "dft", "energy_above_hull_meV_per_atom": 60, "magnetic_order": "none"}, "run_times": {"this_property": ["The learned potential PET-OMat, first guess at the structure, which DFT may not use (14 atoms): 10 s on 4 vCPUs (AMD EPYC).", "The learned potential PET-OMat, screening and relaxations of candidate slabs, 3 runs (at most 128 atoms): from 71 s (1 face) to 7.6 min (13 faces) on 16 vCPUs, summing to 10 min.", "r²SCAN relaxation in a fixed cell (42 atoms, 6 k-points, cell with vacuum, 6 steps): 70 s on 4 vCPUs (Intel Xeon Platinum 8259CL).", "r²SCAN relaxation in a fixed cell, 5 runs (cell with vacuum): from 10 s (42 atoms, 9 k-points, 5 steps) to 22 s (70 atoms, 6 k-points, 2 steps) on 16 vCPUs (AMD EPYC), summing to 72 s.", "r²SCAN single point, 9 runs: from 8 s (14 atoms, 80 k-points) to 37 s (42 atoms, 12 k-points, cell with vacuum) on 4 vCPUs, summing to 3.4 min.", "r²SCAN single point, 3 runs (cell with vacuum): from 15 s (42 atoms, 16 k-points) to 23 s (70 atoms, 12 k-points) on 16 vCPUs (AMD EPYC), summing to 57 s.", "r²SCAN single point with band energies, 3 runs (cell with vacuum): from 37 s (42 atoms, 16 k-points, bands at 20 k-points) to 50 s (70 atoms, 12 k-points, bands at 16 k-points) on 16 vCPUs (AMD EPYC), summing to 2.1 min.", "r²SCAN single point with band energies, 2 runs (14 atoms, bands at 1 k-point): 8 s (3×3×3 k-mesh) and 8 s (45 k-points) on 4 vCPUs (AMD EPYC).", "HSE06 single point with band energies (14 atoms, 3×3×3 k-mesh, bands at 3 k-points): 12 s on 16 vCPUs (AMD EPYC).", "HSE06 single point, 3 runs (4 k-points, cell with vacuum): from 89 s (28 atoms) to 5.3 min (42 atoms) on 16 vCPUs (AMD EPYC), summing to 8.5 min.", "Together these used 6.6 vCPU-hours.", "These runs were for 3 cuts of its faces together."]}}